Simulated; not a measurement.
{"formula": "GaVF3", "space_group": "Pm-3m", "property": "refractive index and optical absorption", "method": {"name": "r²SCAN+U by independent particles, moved to HSE06's gap, without excitons, local fields, phonons or spin–orbit coupling", "program": "dft", "known_error": "We have no test on magnets, and in our tests on 54 other crystals with direct gaps over 1.2 eV, it missed the refractive index measured below the gap by 3% on average."}, "notes": ["HSE06 can hold up moments and open a false gap in a compound that is really a metal, as many with one d electron or a mixed valence are.", "The onsets share the error of HSE06's gap. In our tests on 44 magnetic insulators of 3d metals, HSE06 missed the measured gap, mostly an edge of absorption, by 0.7 eV on average, and was usually too wide.", "The remaining notes are on the crystal's structure and ground state.", "In our tests on five chlorides and bromides, the gap in r²SCAN with a U was up to 1.5 eV too narrow. We have tested no fluoride, whose gap may be several eV too narrow.", "r²SCAN+U can choose the wrong magnetic order, or give one to a crystal that really has none."], "caution": "Some of these results are doubtful; see the notes after them.", "values": {"refractive_index_at_long_wavelengths": 1.82, "electronic_permittivity": 3.31, "refractive_index_at_589_nm": 1.91, "abbe_number": null, "onset_of_direct_absorption_at_1_per_μm_eV": 2.3, "onset_above_band_gap_eV": 0.48, "onset_of_direct_absorption_at_10_per_μm_eV": 5.28, "direct_absorption_at_589_nm_per_μm": 0.54, "efficiency_of_an_ideal_solar_cell_0.5_μm_thick_by_direct_absorption_percent": 14.4}, "structure": {"cell": {"a": 4.129}, "sites": [["Ga", "1a", 0, 0, 0], ["V", "1b", 0.5, 0.5, 0.5], ["F", "3c", 0, 0.5, 0.5]], "relaxed_in": "r²SCAN+U (U = 1 eV on V)", "starting_structure": "a calculated one from the Alexandria database"}, "ground_state": {"method": "r²SCAN+U", "program": "dft", "energy_above_hull_meV_per_atom": 194, "magnetic_order": "antiferromagnetic"}, "notes_on_the_results": {"notes": ["Every transition is moved up by 0.94 eV, which makes the least direct gap 1.82 eV, as in HSE06. That is also its band gap.", "The transition across r²SCAN+U's least direct gap is forbidden or nearly so: its Kane energy 2|p|²/m is under 0.01 eV. No transition at that point up to 3.0 eV higher has a mean Kane energy of 1 eV.", "Direct absorption that is under 1 per μm, but can still matter in a thick piece, begins at the least direct gap of 1.82 eV.", "Up to 9 eV, the mean ε₂, smoothed by 0.1 eV, has 5 peaks, of which the lowest in energy and the most prominent are 0.44 at 3.1 eV, 4.4 at 6.2 eV, 4.6 at 6.7 eV and 6.6 at 8.1 eV.", "Light of 589 nm lies above the direct gap, so the index there is the real part of a complex one, which we haven't tested and which can change fast with the wavelength. The index rises by 0.0277 from 656 to 486 nm, for an Abbe number of 32.7, which doesn't count, since the crystal absorbs at or near those wavelengths.", "Sunlight (AM1.5G) offers 19.2 mA/cm² above the band gap of 1.82 eV, of which a film 500 nm thick on a mirror, with no reflection at its front, absorbs 10.4. With only the radiative loss of a perfect absorber with that gap, a film's efficiency would be 14.4%. That is as uncertain as the absorption near the edge.", "The shift exceeds the gap that it corrects, so the strength of the absorption near the edge is uncertain. Where that absorption is strong, the index is uncertain too, even at long wavelengths. In a magnet one shift for all transitions is crude, and those within an ion's own shell, which colour many such crystals, are missing."]}, "run_times": {"this_property": ["HSE06 single point (10 atoms, 4×4×4 k-mesh, spin-polarised): 8 s on 16 vCPUs (AMD EPYC).", "r²SCAN+U single point with independent-particle optics (10 atoms, 7×7×7 k-mesh, 88 bands, k·p interpolation between the k-points, spin-polarised): 43 s on 4 vCPUs (AMD EPYC).", "r²SCAN+U single point with independent-particle optics (10 atoms, 7×7×7 k-mesh, 1 k-point for the optics, 24 empty bands, spin-polarised): 20 s on 4 vCPUs (AMD EPYC).", "Together these used 6.3 vCPU-minutes."]}}